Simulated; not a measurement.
{"fragment": "CH3", "formula": "CH3", "covered_by": "CH3*, 8 in the cell, or 7.8 a nm²", "face": "IrAl(110)", "about": "Part of a network of reactions for the thermal atomic layer deposition of IrAl on itself. The slab was cut from the crystal at rev-vdW-DF2's lattice (a = 3.006 Å), and is 6.5 Å thick, with its lowest 50% of atoms held and Al and Ir outermost. In rev-vdW-DF2 it had the lowest surface energy, by only 1 to 3%, of 8 endings of 5 low-index faces that aren't polar, each in its smallest cell, at chemical potentials midway between those of the film's equilibria with its two neighbouring solids. In rev-vdW-DF2's tests of this slab with Cl, CO and an adatom, a finer k-mesh than the energies' moved an energy of adsorption by up to 0.04 eV (2.2%), a wider cell (where the site was the same) by 0.02 eV (1.0%), and more held layers by 0.08 eV (4.1%), where the percentages are of those energies' mean size.", "method": "Plane-wave PAW DFT in our DFT code. rev-vdW-DF2 made the structures and vibrations, from starts that learned potentials proposed, and r²SCAN+rVV10, optB88-vdW and RPBE are single points on those structures. optB88-vdW is close kin to rev-vdW-DF2, so their agreement shows little. RPBE has no dispersion, so it binds large fragments too weakly, to the slab and to each other. A star marks what is adsorbed. Energies are electronic, with no zero-point energy unless they say so. PET-MAD ran with D3 dispersion. The slab is Al32Ir32, with its lowest 32 atoms held, in a cell of 1.02 nm² by 22.5 Å, with a dipole correction. Its k-mesh is 2×2 shifted for structures and 3×3 for energies, which are extrapolated from a Gaussian smearing of 0.2 eV. Each energy had a search for lower electronic states. rev-vdW-DF2's also tested for a magnet, and the other methods have spin only where it found one. In a bond or a structure the slab's atoms are marked (s) and the layer's (l), and z is from the slab's highest atom under the layer alone. Atoms count as bonded within 1.22 times the sum of their covalent radii plus 0.1 Å, and hollows of different stacking aren't told apart. Wavenumbers are with the slab held still, so by the reduced mass the stretch of a bond to one of its atoms is too low, by up to about half where that atom is much the lighter. The layer is held still too, so the stretch of a heavy atom's bond to one of its light atoms can be several times too low. The layer's copies are spectators, and whatever the equation names is added to them. Every structure has that same count, which stay whole on the slab but are arranged anew, and its energy is taken against the layer alone, as its own search arranged it, which needn't be the lowest way. What is added can squeeze the spectators into the rest of a small cell, which can cost more than on a wide face at this coverage. Only a metal atom that is added, bare or in a complex, may bond to spectators, and not if one of its ligands is their like. Any other bond to one counts as another species, and so as another step. Whether such a layer would form, or last at a process's temperature, isn't tested here.", "the_layer_alone_in_rev-vdW-DF2": {"copies_by_their_bonds": {"C to 1 Ir": 8}}, "known_errors": ["Against 9 binding energies of H, O and small molecules on Ru, Rh and Ir, derived from measurements, the mean absolute error was 0.33 eV (29% of the mean size) in rev-vdW-DF2, 0.49 (43%) in r²SCAN+rVV10, 0.33 (29%) in optB88-vdW and 0.29 (25%) in RPBE. In rev-vdW-DF2, all of them were too strong. RPBE's error is mostly that of NH₃ and two alkanes, which it binds too weakly or not at all. In rev-vdW-DF2, 7 differences between them of over 0.2 eV (0.61 on average) were 25% off, and 100% had the right sign. So rev-vdW-DF2 missed our pass mark (0.2 eV and 25%, with differences under 50% off and 85% right in sign). Trends between faces are barely tested. No measured case had a halogen, a precursor or a large ligand, or was on Mo or a compound.", "That check is of clean faces. Among spectators only two values were checked, water's binding among O on Ru and CO's barrier to burning among O on Rh (with 0.44 of a layer, against the measured 0.5), and the mean absolute error was 0.18 eV (20% of the mean size) in rev-vdW-DF2, 0.33 (37%) in r²SCAN+rVV10, 0.18 (21%) in optB88-vdW and 0.27 (30%) in RPBE. These are too few for a pass.", "A lower arrangement may exist. A fragment that is no step's reactant has seldom had such a start.", "Of 161 random states and tops on covered faces, a search twice as long from another seed found one lower by over 0.1 eV for 29 (18%), by 1.12 eV at most, and only a higher one for 25. It found one for 1 of the 2 that had none.", "In 14 random cases with no spin in the narrower cells, VASP's r²SCAN+rVV10 gave the saddles' heights over their two ends within 0.008 eV of this program's on average (1.0% of their mean size), and 0.04 eV at worst."], "search": "The learned potential PET-MAD relaxed 72 starts, and then 32 changes to the lowest. Some were set aside, as a spectator broke up (17 starts); a spectator rose out of contact with the slab (4 starts). Another learned potential relaxed the lowest again. DFT relaxed 5 of the proposed structures.", "reaction": "CH3(g) → CH3*", "its_energy_eV": {"covered": {"rev-vdW-DF2": -0.96, "r²SCAN+rVV10": -1.02, "optB88-vdW": -0.81, "RPBE": -0.03, "range": "0.99 eV, 140% of their mean size (0.21 eV without RPBE)", "signs": "too near zero to tell"}, "clean": {"rev-vdW-DF2": -2.04, "r²SCAN+rVV10": -1.93, "optB88-vdW": -1.99, "RPBE": -1.58}}, "rise_from_the_clean_face_eV": {"rev-vdW-DF2": 1.08, "r²SCAN+rVV10": 0.91, "optB88-vdW": 1.18, "RPBE": 1.54, "range": "0.63 eV, 54% of their mean size (0.27 eV without RPBE)", "signs": "agree"}, "in_rev-vdW-DF2": {"bonded": "C to 1 Ir", "bonded_on_the_clean_face": "C to 1 Ir", "bonds_to_the_slab_Å": {"C1–Ir(s)": [2.15]}, "own_bonds_Å": {"C1–H2": 1.09, "C1–H3": 1.09, "C1–H4": 1.1}, "bader_charge_e": -0.2, "bader_charges_e": {"C1": -0.16, "H2": -0.01, "H3": -0.01, "H4": -0.02}, "work_function_eV": {"the_layer_alone": 4.68, "with_it": 4.48}, "wavenumbers_cm-1": "237 262 397 457 749 753 1187 1424 1441 2972 3052 3090", "to_the_nearest_spectators_Å": ["H2–H(l) 1.94", "H4–H(l) 2.12", "H2–C(l) 2.40"], "structure_Å": "C1 0.00 0.00 2.12; H2 -0.09 -1.01 2.53; H3 0.91 0.46 2.52; H4 -0.85 0.58 2.51; Ir(s) 0.06 -0.07 -0.03; H(l) 1.38 -2.14 1.98; H(l) -1.93 2.40 2.38; C(l) -1.99 -2.43 2.13"}, "run_times": ["a search for a fragment's layers with the learned potential PET-MAD (120 atoms): 3,620 s on 16 vCPUs (AMD EPYC).", "anneals by molecular dynamics, and relaxations with a learned potential, and not DFT, 2 runs (96 to 100 atoms): 93 to 105 s each on one shared H100.", "relaxations with a learned potential, and not DFT, 3 runs (96 to 100 atoms): 1 s each on one shared H100.", "rev-vdW-DF2 relaxation of a slab in our DFT code, 13 runs (96 to 100 atoms): 58 to 342 s each on 16 vCPUs (AMD EPYC, Intel Xeon).", "rev-vdW-DF2 single point on a slab in our DFT code, with a search for lower electronic states, 5 runs (96 to 100 atoms): 17 to 362 s each on 16 vCPUs (AMD EPYC, Intel Xeon).", "a search for a fragment's poses with the learned potential PET-MAD (68 atoms): 53 s on 16 vCPUs (AMD EPYC).", "a search for a fragment's poses among spectators with the learned potential PET-MAD (100 atoms): 372 s on 16 vCPUs (Intel Xeon).", "r²SCAN+rVV10 single point on a slab in our DFT code, with a search for lower electronic states, 2 runs (96 to 100 atoms): 110 to 148 s each on 16 vCPUs (AMD EPYC, Intel Xeon).", "optB88-vdW single point on a slab in our DFT code, with a search for lower electronic states, 2 runs (96 to 100 atoms): 31 to 34 s each on 16 vCPUs (AMD EPYC).", "RPBE single point on a slab in our DFT code, with a search for lower electronic states, 2 runs (96 to 100 atoms): 29 to 31 s each on 16 vCPUs (AMD EPYC, Intel Xeon).", "rev-vdW-DF2 force constants of an adsorbate by finite differences in our DFT code (100 atoms): 262 s on 16 vCPUs (AMD EPYC)."]}